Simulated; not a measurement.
{"title": "Diffusion of Cr through Mo₂C, by Mo vacancies", "series": ["Cr in conducting carbides, on a metal's site", "Guests in Mo₂C, on the Mo site"], "method": "Plane-wave PAW DFT in our DFT code, in a neutral periodic cell of the ideal crystal, of fixed size, at 0 K, with no zero-point energy or spin–orbit coupling. The learned potential PET-OMat-S 1.0 proposed starting structures, and gives none of the values. r²SCAN relaxed them with quicker settings: a 2×2×2 k-mesh, a smearing of 0.2 eV, coarser grids, larger cores for a host's late metals, and plane waves that fade out around 390 eV. r²SCAN's energies are single points at those structures, on a 6×6×5 mesh (interpolated from a coarser one) with that cutoff at 510 eV and a search for lower electronic and magnetic states, and are extrapolated from a smearing of 0.1 eV to none. PBEsol, RPBE and optB86b-vdW gave single points on the coarse mesh, with spin only where r²SCAN has moments and with those structures stretched to each one's own lattice, and take r²SCAN's correction for the mesh.", "search": "The potential found 51 forms and tried 141 paths between them. r²SCAN then made 28 relaxations, screened the saddles that could matter by single points, and made 22 climbing-image elastic bands, from bent starts. No saddle's vibrations were calculated. The search allows one vacancy, within 5.6 Å of the guest, and at most one host atom on a wrong site, so it leaves out clusters of vacancies. This is diffusion through the perfect lattice, while in a real film grain boundaries are often much faster.", "definitions": "The migration barrier is the highest saddle of the lowest path found on which the guest can travel without end, over the defect's lowest form. The pair has to travel as a whole, so the vacancy must also get round the guest, or leave it and come back. A binding energy is positive where the two attract. The activation energies are the highest saddle over the lone guest on its site, with and without the cost of making the vacancy, and hold at low temperature while few guests are paired. But where a vacancy costs less than the binding energy, most guests on these sites are paired in equilibrium, so the one with equilibrium vacancies counts from the pair, and equals the migration barrier. Clusters aren't allowed for. A guest that prefers another sort of site has to pay that difference too. A removed host atom goes to a reservoir at either of two limits. Each is where the host meets that pure element (body-centred cubic Mo; diamond) or, if that comes first, where the other element's vacancies cost nothing. Each method has its own limits, which are named as in r²SCAN. These are outer bounds, which ignore antisites, the host's other compounds and any that the guest would form. A relaxation volume is by how much the defect would swell the crystal at a fixed shape (which the bulk modulus also assumes), and directions are on the conventional cell's three axes.", "known_errors": "Against measurements, the main method's activation energies with equilibrium vacancies, taken at a pure element's chemical potential or midway between the two and not at these records' narrower limits, were 51% off on average (2.25 eV, and at worst 101% too high, for Mo in MoSi₂) for 10 cases in TiC, ZrC, NbC, NiAl, MoSi₂, TiSi₂, CoSi₂ and TiN, and 9 were too high. That misses our mark for the values. The other functionals erred alike. The cell's size and the search's limits explain a part. The rest, which wasn't tested, is probably that real samples are off stoichiometry, and diffuse by clusters of defects or along boundaries. So diffusion in a real film may be many decades faster. The barrier wasn't checked apart from the other terms. In tests, a final mesh 1.6 times as dense moved 9 barriers by 0.01 eV on average (0.4% of their size, and 0.03 eV at most), and 21 vacancies' formation energies by 0.03 eV on average (1.4% of their size, and 0.13 eV at most). Cells of twice the size moved 14 barriers by 0.09 eV on average (3.0% of their size, and 0.39 eV at most), and 12 vacancies' formation energies by 0.07 eV on average (2.3% of their size, and 0.29 eV at most). VASP in our DFT code's place moved 7 barriers by 0.01 eV on average (0.3% of their size, and 0.02 eV at most), and 4 vacancies' formation energies by 0.01 eV on average (0.3% of their size, and 0.02 eV at most). The search can miss a lower path or form. Of 53 routes that a test searched again, twice as hard and with other potentials, 4 ended with a saddle or a resting form over 0.1 eV lower, and 2 with one that much higher, by up to 23% of the barrier. Binding energies are less sure in proportion. The denser mesh moved 7 of them by 0.03 eV on average (9% of their size, and 0.06 eV at most), and the larger cells moved 10 by 0.04 eV (10%, and 0.14 eV at most).", "host": {"name": "Mo₂C", "structure": "anti-α-PbO₂ type", "space_group": "Pbcn (60)", "r²SCAN lattice constants, Å": [4.725, 6.052, 5.209], "r²SCAN bulk modulus, GPa": 308, "supercell": "144 sites, at least 12.05 Å from their images", "formation energy, eV per atom": {"r²SCAN": -0.17, "PBEsol": -0.2, "RPBE": -0.18, "optB86b-vdW": -0.19}, "r²SCAN mean Bader charges, e": {"Mo": 0.8, "C": -1.61}, "r²SCAN chemical potentials, in eV from the pure elements'": {"Mo-rich": {"Mo": 0.0, "C": -0.51}, "C-rich": {"Mo": -0.25, "C": 0.0}}}, "values": {"migration barrier, eV": {"r²SCAN": 2.61, "PBEsol": 2.8, "RPBE": 2.6, "optB86b-vdW": 2.64}, "vacancy's formation energy, eV": {"against pure Mo": {"r²SCAN": 2.52, "PBEsol": 2.93, "RPBE": 2.46, "optB86b-vdW": 2.77}, "Mo-rich": {"r²SCAN": 2.52, "PBEsol": 2.93, "RPBE": 2.46, "optB86b-vdW": 2.77}, "C-rich": {"r²SCAN": 2.27, "PBEsol": 2.63, "RPBE": 2.19, "optB86b-vdW": 2.49}}, "activation energy with equilibrium vacancies, eV": {"Mo-rich": {"r²SCAN": 4.98, "PBEsol": 5.59, "RPBE": 4.92, "optB86b-vdW": 5.28}, "C-rich": {"r²SCAN": 4.73, "PBEsol": 5.29, "RPBE": 4.65, "optB86b-vdW": 5.0}}, "binding energy of the lowest pair, eV": {"r²SCAN": 0.16, "PBEsol": 0.14, "RPBE": 0.14, "optB86b-vdW": 0.13}, "activation energy at a fixed concentration of vacancies, eV": {"r²SCAN": 2.46, "PBEsol": 2.66, "RPBE": 2.46, "optB86b-vdW": 2.5}, "r²SCAN binding energy of a pair 5.65 Å apart, partly with the quicker settings, eV": 0.0, "the path's highest hop that moves the guest": {"in which": "the guest moves 3.01 Å", "its top over the lowest pair, eV": {"r²SCAN": 2.17, "PBEsol": 2.53, "RPBE": 2.24, "optB86b-vdW": 2.39}}, "directions": "That barrier is for travel along [1 0 0] or any equivalent. A vacancy that goes further than 5.6 Å from the guest wasn't tried, and might open more directions at that barrier.", "migration barrier within the (0 1 0) plane or any equivalent (an upper bound), eV": {"r²SCAN": 2.65, "PBEsol": 2.81, "RPBE": 2.6, "optB86b-vdW": 2.68}, "migration barrier in all three dimensions (an upper bound), eV": {"r²SCAN": 2.68, "PBEsol": 2.85, "RPBE": 2.68, "optB86b-vdW": 2.69}, "agreement": "r²SCAN, PBEsol, RPBE and optB86b-vdW put the migration barrier from 2.60 to 2.80 eV, a spread of 8% of r²SCAN's value."}, "rates": {"about": "Each is log₁₀ of a rate in s⁻¹, as ν exp(−E/kT) with that functional's energy. ν is 3.9 THz, the frequency in a sine-shaped well of the limiting hop's r²SCAN height, length and mass. That leaves out the entropy and the number of equivalent hops, which can add two or more decades, and an error of 0.1 eV is 0.75 decades at 400 °C.", "one pair's passages over the highest saddle": {"100 °C": {"r²SCAN": -22.7, "PBEsol": -25.3, "RPBE": -22.5, "optB86b-vdW": -23.0}, "400 °C": {"r²SCAN": -7.0, "PBEsol": -8.4, "RPBE": -6.9, "optB86b-vdW": -7.1}, "800 °C": {"r²SCAN": 0.3, "PBEsol": -0.6, "RPBE": 0.4, "optB86b-vdW": 0.2}}}, "the lowest form, in r²SCAN": {"form": "The guest is on a site of Mo, 0.15 Å from its centre. Empty site: Mo (3.0 Å from the guest).", "guest's nearest atoms' distances, Å": {"C": [2.03, 2.03, 2.05]}, "guest's Bader charge, e": 0.93, "guest's Bader volume, Å³": 11.4, "guest's moment, μB": 2.27, "relaxation volume, Å³": -6.4, "guest's moment in the other methods, μB": {"PBEsol": 0.0, "RPBE": 1.29, "optB86b-vdW": 0.24}, "atoms around the guest (x y z from it, Å)": "C -1.04 0.07 1.74; C -1.05 1.54 -0.81; C 1.28 -1.39 -0.80; Mo -2.25 -1.47 0.90; Mo -2.29 0.09 -1.72; Mo -2.27 1.54 0.88; Mo 0.08 -1.48 -2.53; Mo 0.08 -2.93 0.05; Mo 0.13 1.54 -2.52; Mo 2.44 0.13 -1.71; Mo 2.49 -1.45 0.89; Mo 0.08 -1.46 2.66; Mo 0.16 1.55 2.65; Mo 0.08 3.11 0.11"}, "the highest saddle, in r²SCAN": {"on a hop in which": "an atom of Mo moves 2.9 Å", "that atom's nearest atoms' distances, Å": {"C": [2.04, 2.11, 2.65], "Mo": [2.55, 2.59]}, "guest's nearest atoms' distances, Å": {"C": [2.03, 2.06, 2.08]}, "guest's Bader charge, e": 0.95, "guest's Bader volume, Å³": 11.0, "guest's moment, μB": 2.24, "relaxation volume, Å³": -4.4, "guest's moment in the other methods, μB": {"PBEsol": 0.88, "RPBE": 1.48, "optB86b-vdW": 1.11}, "atoms around the guest (x y z from it, Å)": "C 1.11 -1.49 -0.82; C -1.20 -0.01 1.67; C -1.22 1.43 -0.88; Mo 2.33 1.50 0.81; Mo 2.32 -1.58 0.84; Mo -2.41 1.47 0.82; Mo -2.39 -1.54 0.82; Mo 1.47 -0.45 -2.54; Mo -0.03 1.47 2.59; Mo -0.09 -2.98 0.01; Mo -0.08 3.02 -0.03; Mo -0.09 -1.53 2.61; Mo -2.44 0.02 -1.85; Mo -0.14 1.58 -2.64"}, "path": {"about": "Energies here are r²SCAN's with the quicker settings, over form A, which is the lowest with the final ones. These hops can be repeated without end, and each round advances the guest by 4.72 Å along [1 0 0] on average.", "forms": {"A": {"energy, eV": 0.0, "form": "The guest is on a site of Mo, 0.15 Å from its centre. Empty site: Mo (3.0 Å from the guest)."}, "B": {"energy, eV": 0.1, "form": "The guest is on a site of Mo, 0.03 Å from its centre. Empty site: Mo (3.0 Å from the guest)."}, "C": {"energy, eV": 0.24, "form": "The guest is on a site of Mo, 0.04 Å from its centre. Empty site: Mo (2.9 Å from the guest)."}, "D": {"energy, eV": 0.18, "form": "The guest is on a site of Mo, 0.07 Å from its centre. Empty site: Mo (3.0 Å from the guest)."}}, "hops": [{"from": "B", "to": "C", "in which": "an atom of Mo moves 2.9 Å", "top, eV": 2.59}, {"from": "C", "to": "C", "in which": "the guest moves 2.87 Å", "top, eV": 1.73}, {"from": "C", "to": "B", "in which": "an atom of Mo moves 2.9 Å", "top, eV": 2.59}, {"from": "B", "to": "D", "in which": "an atom of Mo moves 2.91 Å", "top, eV": 2.36}, {"from": "D", "to": "D", "in which": "the guest moves 3.01 Å", "top, eV": 2.16}, {"from": "D", "to": "B", "in which": "an atom of Mo moves 2.91 Å", "top, eV": 2.36}]}, "run_times": ["r²SCAN relaxation of the perfect supercell, in our DFT code (144 atoms): 133 s on 16 vCPUs (AMD EPYC).", "r²SCAN single points at the full cutoff, on the fine mesh with a search for lower electronic states, and on the coarse mesh, in our DFT code, 2 runs (143 to 144 atoms): 748 to 819 s each on 32 vCPUs (AMD EPYC).", "single points in PBEsol, RPBE, optB86b-vdW, in our DFT code, 2 runs (143 to 144 atoms): 348 to 350 s each on 8 vCPUs (AMD EPYC).", "relaxations of a reference crystal or molecule in each functional, in our DFT code, 8 runs (1 to 12 atoms): 5 to 75 s each on 8 vCPUs (AMD EPYC).", "a search for forms and paths with the learned potential PET-OMat-S 1.0, which only proposes structures (143 atoms): 1,190 s on 8 vCPUs (AMD EPYC).", "a stretch of the search for the lowest path, which is many r²SCAN relaxations and elastic bands, in our DFT code (143 atoms): 1,457 s on one H100.", "r²SCAN single points at the full cutoff, on the fine mesh with a search for lower electronic states, and on the coarse mesh, in our DFT code, 11 runs (143 to 144 atoms): 38 to 64 s each on one H100.", "single points in PBEsol, RPBE, optB86b-vdW, in our DFT code, 2 runs (143 to 144 atoms): 54 to 482 s each on one H100.", "a search for single sites' forms with the learned potential PET-OMat-S 1.0, which only proposes structures, 2 runs (143 to 144 atoms): 101 to 343 s each on 4 vCPUs (AMD EPYC, Intel Xeon).", "r²SCAN relaxations of one site, in our DFT code, 2 runs (143 to 144 atoms): 659 to 1,645 s each on 8 vCPUs (AMD EPYC, AMD EPYC 9755)."]}